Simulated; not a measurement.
{"formula": "KSr(NH2)3", "space_group": "P2_1/c", "property": "spin–orbit splittings at the band edges", "method": {"name": "r²SCAN with spin–orbit coupling", "program": "dft", "known_error": "In our tests on 11 semiconductors with no atom heavier than tellurium, r²SCAN's split-off energies were typically 5% under the measured ones (in Carrier and Wei, arXiv:cond-mat/0403409), while its gaps are usually too narrow, and its spin splittings have had only one test against measurement (Sakano et al., arXiv:1205.3005)."}, "notes": ["The bands, and so the gap, were made self-consistent with spin–orbit coupling, with no atom moved.", "The crystal has an inversion, which with time reversal keeps every level twofold, so no band's spins are split.", "Coordinates of k are in the reciprocal axes of the conventional cell.", "The remaining notes are on the crystal's structure and ground state.", "The gap in r²SCAN is typically 20 to 30% too narrow, by our tests."], "values": {"r²SCAN_gap_without_the_coupling_eV": 2.68, "r²SCAN_gap_with_the_coupling_eV": 2.68, "valence_top_at": "zone-boundary point k = (0.5, 0, 0)", "conduction_bottom_at": "Γ", "valence_spin_splitting_meV": 0, "valence_spin_splitting_coefficient_α_eV_Å": 0, "conduction_spin_splitting_meV": 0, "conduction_spin_splitting_coefficient_α_eV_Å": 0}, "structure": {"cell": {"a": 6.808, "b": 11.582, "c": 7.097, "beta": 109.45}, "sites": [["K", "4e", 0.2384, 0.0832, 0.111], ["Sr", "4e", 0.3575, 0.7388, 0.5892], ["N", "4e", 0.1057, 0.6518, 0.7574], ["N", "4e", 0.3114, 0.5823, 0.3154], ["N", "4e", 0.3623, 0.1749, 0.5449], ["H", "4e", 0.0685, 0.5843, 0.8317], ["H", "4e", 0.0256, 0.2019, 0.7768], ["H", "4e", 0.1562, 0.5851, 0.2322], ["H", "4e", 0.2138, 0.1682, 0.5478], ["H", "4e", 0.3479, 0.5002, 0.2863], ["H", "4e", 0.4064, 0.09, 0.5546]], "relaxed_in": "r²SCAN", "starting_structure": "a guess, made by putting other elements into another crystal's structure, and relaxing or resizing it with learned potentials"}, "ground_state": {"method": "r²SCAN", "program": "dft", "energy_above_hull_meV_per_atom": 0, "magnetic_order": "none"}, "notes_on_the_results": {"notes": ["Without the coupling, neither edge is a threefold level that lies clear of the other bands, so no split-off energy is given."]}, "run_times": {"this_property": ["r²SCAN+SOC single point with band energies (44 atoms, 18 k-points, with a search for the band edges over many further k-points): 31 s on 16 vCPUs (Intel Xeon)."]}}